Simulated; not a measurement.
{"material": "Ir(111) on Si-ended La₂SiO₅(010) (X1 oxyorthosilicate structure)", "family": "metal films on oxides and halides", "design": {"metal": "Ir(111)", "substrate": "La2SiO5(010):Si"}, "interface": "Ir(111) on Si-ended La₂SiO₅(010) (X1 oxyorthosilicate structure)", "metal_structure": "fcc", "model": "A clean film on a clean face, at 0 K. It is strained to a common cell with at least six of its atoms to a layer, and never to a smaller one or a multiple of that, even where the two lattices match, so it usually meets the face at many different sites. The work of adhesion is the work to part them, or twice the metal's surface energy if that is less. The contact angle follows from it by the Young–Dupré equation.", "method": "r²SCAN+rVV10 with PAW at 450 eV, in the DFT code. The learned potential PET-MAD searched for the face's reconstruction and the film's placing, and DFT relaxed the lowest that it found, with the ceramic's lower half held and the film's outer layers rigid. There is no dipole correction. Each material's crystal and surface energy, and an insulator's band edges, were calculated once beforehand, and aren't among this design's timed runs.", "check_against_measurements": {"summary": "The work of adhesion was compared with published wetting, mostly read at second hand (Harding 1970, Ogino 1973, Li 1992, Gladkikh 2015, and others). Nearly all is of liquid drops, whose works were divided by 0.78, the median ratio of the liquids' measured tensions to the calculated surface energies. On 46 pairs, changes were 0.73 J/m² off, against 0.84 for predicting none, but changes of substrate alone were no better than predicting none, and Fe, Co and Ni on silica came out about 1 J/m² too low. So the least change is supported only for a change of metal. A single contact angle, fitted to all pairs, does better, at 0.60. Pairs that reacted in the laboratory were left out, though some are allowed here, such as Ti on MgO. The angle was not scored, and the height and the barrier are unchecked. Three pairs that were found later, on Y₂O₃ and BaTiO₃, were missed by 0.4 to 0.6 J/m², and leave those figures nearly as they are. Only 16 of the listed crystals were compared, so the rest are unchecked, as are films of Sb, Bi and compounds.", "properties": {"work of adhesion": {"bar": "missed, with an error in a change of 0.73 J/m² where at most 0.45 was allowed, and 73% of signs right where 80% were needed", "least_change_taken_as_resolved": "0.8 J/m²"}}, "failed": {"a work of adhesion's change between two substrates": "an error in a change of 0.68 J/m², against a bar of 0.45 and 0.60 for predicting no change"}}, "warnings": ["This face's ending names its highest atoms, or an ionic crystal's highest cation, which needn't make up its whole outer plane."], "work_of_adhesion_J_per_m2": 1.1, "work_to_part_J_per_m2": 1.1, "work_to_part_before_sides_relax_J_per_m2": 1.42, "work_to_part_by_PET_MAD_J_per_m2": 0.65, "given_back_as_sides_relax_J_per_m2": {"film": 0.03, "ceramic": 0.3}, "contact_angle_degrees": 128, "metal_surface_energy_J_per_m2": 2.91, "ceramic_surface_energy_mean_of_both_faces_J_per_m2": 1.41, "first_layer_above_highest_ceramic_atom_angstrom": 2.08, "first_layer_to_nearest_ceramic_atom": {"Ir–La": {"least_angstrom": 3.15, "mean_angstrom": 3.96, "film_atoms": 10, "film_atoms_near_the_least": 1, "near_means_within_angstrom": 0.35}, "Ir–O": {"least_angstrom": 2.07, "mean_angstrom": 3.13, "film_atoms": 10, "film_atoms_near_the_least": 2, "near_means_within_angstrom": 0.35}, "Ir–Si": {"least_angstrom": 3.22, "mean_angstrom": 4.01, "film_atoms": 10, "film_atoms_near_the_least": 4, "near_means_within_angstrom": 0.35}}, "in_the_top_angstrom_of_a_cell_of_the_bare_face": "4 O and 1 Si", "area_angstrom2": 61.9, "film_principal_strains": [-0.0068, -0.0207], "angle_as_laid_between_film_shortest_in_plane_bond_and_face_shortest_repeat_degrees": 19.3, "k_mesh": [4, 3, 1], "electron_barrier_with_HSE06_edges_eV": 2.93, "ceramic_HSE06_gap_on_its_mesh_eV": 6.28, "barrier_range_over_the_middle_atoms_eV": 0.62, "barrier_definition": "The bulk's HSE06 conduction edge, lined up on the electrostatic potential at the slab's middle atoms, less the slab's r²SCAN+rVV10 Fermi level. The range is the span of those atoms' line-ups. That span is between single sites of a thin, relaxed slab, and isn't the mean's error. In 173 test designs the innermost atoms alone moved the mean by at most about 0.25 eV.", "bulk_HSE06_and_r2SCAN_edges_seconds_on_16_CPUs": 377, "crystals": ["La₂SiO₅ is indexed in P21/c, with a = 9.288 Å, b = 7.463 Å, c = 7.031 Å, β = 108.5°, as DFT relaxed it. It started from the Materials Project's entry mp-5152, which PET-MAD relaxed first."], "structure_relaxed_by_PET_MAD": {"cell_angstrom": [[7.031, 0.0, 0.0], [-2.953, 8.806, 0.0], [0.0, 0.0, 34.051]], "elements": ["La", "O", "O", "La", "O", "O", "La", "O", "O", "La", "Si", "O", "O", "O", "O", "Si", "La", "O", "O", "La", "O", "O", "La", "O", "O", "La", "Si", "O", "O", "O", "O", "Si", "La", "O", "O", "La", "O", "O", "La", "O", "O", "La", "Si", "O", "O", "O", "O", "Si", "La", "O", "O", "La", "O", "O", "La", "O", "O", "La", "Si", "O", "O", "O", "O", "Si", "Ir", "Ir", "Ir", "Ir", "Ir", "Ir", "Ir", "Ir", "Ir", "Ir", "Ir", "Ir", "Ir", "Ir", "Ir", "Ir", "Ir", "Ir", "Ir", "Ir", "Ir", "Ir", "Ir", "Ir", "Ir", "Ir", "Ir", "Ir", "Ir", "Ir", "Ir", "Ir", "Ir", "Ir", "Ir", "Ir", "Ir", "Ir", "Ir", "Ir"], "positions_angstrom": [[0.23, 4.058, 5.5], [2.552, 3.244, 5.532], [-1.67, 5.214, 5.526], [2.354, 1.111, 5.811], [1.194, 8.275, 6.487], [0.144, 1.628, 5.527], [5.957, 1.136, 7.429], [1.504, 5.578, 7.096], [-0.82, 3.433, 7.473], [3.935, 4.529, 7.015], [1.456, 7.134, 7.601], [3.751, 1.999, 7.805], [1.385, 1.006, 8.055], [2.86, 7.541, 8.376], [0.318, 7.122, 8.813], [2.566, 1.809, 8.922], [0.106, 4.657, 9.191], [4.874, 5.478, 9.228], [2.184, 3.332, 9.354], [-1.948, 7.829, 9.542], [6.316, 0.836, 10.131], [2.873, 0.88, 10.206], [1.556, 7.848, 10.911], [-1.085, 3.371, 11.02], [1.389, 5.478, 11.103], [3.622, 4.504, 10.999], [6.129, 1.794, 11.424], [3.756, 7.014, 11.508], [-0.803, 7.628, 11.762], [4.873, 1.211, 12.289], [0.327, 1.808, 12.521], [-2.058, 7.032, 12.609], [0.472, 4.321, 12.987], [2.734, 3.409, 12.965], [5.169, 5.482, 13.061], [2.542, 1.036, 13.062], [1.149, 7.907, 13.852], [-2.311, 8.006, 13.86], [6.035, 1.094, 14.685], [1.79, 5.438, 14.783], [-0.753, 3.489, 14.872], [4.005, 4.237, 14.887], [1.5, 7.008, 15.133], [3.813, 1.762, 15.248], [1.334, 1.326, 15.349], [2.732, 7.691, 15.955], [0.304, 6.901, 16.255], [2.563, 1.771, 16.291], [0.325, 4.552, 16.91], [4.896, 5.344, 16.814], [2.535, 3.258, 16.914], [-1.926, 7.578, 16.264], [-0.95, 1.256, 17.268], [2.608, 0.592, 17.453], [1.93, 8.005, 18.433], [-0.98, 3.55, 18.638], [1.97, 5.699, 18.307], [3.787, 4.529, 18.842], [-0.675, 1.971, 18.696], [4.693, 7.999, 18.554], [-0.032, 8.733, 19.801], [5.452, 1.131, 19.739], [0.942, 1.791, 19.1], [1.687, 0.356, 18.886], [6.519, 6.27, 21.956], [4.011, 5.414, 21.898], [8.528, 4.543, 21.937], [4.511, 8.023, 21.963], [9.054, 7.132, 21.947], [5.058, 10.725, 21.951], [2.545, 9.833, 21.834], [7.034, 8.916, 21.89], [3.06, 12.481, 21.951], [7.561, 11.609, 21.953], [8.034, 6.001, 24.161], [5.517, 5.121, 24.16], [10.034, 4.237, 24.156], [6.043, 7.766, 24.142], [3.519, 6.881, 24.172], [6.562, 10.384, 24.127], [4.028, 9.522, 24.117], [8.556, 8.65, 24.093], [4.566, 12.165, 24.154], [2.05, 11.274, 24.128], [9.547, 5.706, 26.337], [7.03, 4.825, 26.337], [4.512, 3.945, 26.337], [7.55, 7.467, 26.337], [5.033, 6.587, 26.337], [8.071, 10.109, 26.337], [5.554, 9.228, 26.337], [3.036, 8.348, 26.337], [6.074, 11.87, 26.337], [3.557, 10.99, 26.337], [6.538, 6.293, 28.551], [4.02, 5.412, 28.551], [8.534, 4.532, 28.551], [4.541, 8.054, 28.551], [9.055, 7.174, 28.551], [5.061, 10.696, 28.551], [2.544, 9.816, 28.551], [7.058, 8.935, 28.551], [3.064, 12.457, 28.551], [7.579, 11.577, 28.551]]}, "structure_relaxed_by_DFT": {"cell_angstrom": [[7.031, 0.0, 0.0], [-2.953, 8.806, 0.0], [0.0, 0.0, 34.051]], "elements": ["La", "O", "O", "La", "O", "O", "La", "O", "O", "La", "Si", "O", "O", "O", "O", "Si", "La", "O", "O", "La", "O", "O", "La", "O", "O", "La", "Si", "O", "O", "O", "O", "Si", "La", "O", "O", "La", "O", "O", "La", "O", "O", "La", "Si", "O", "O", "O", "O", "Si", "La", "O", "O", "La", "O", "O", "La", "O", "O", "La", "Si", "O", "O", "O", "O", "Si", "Ir", "Ir", "Ir", "Ir", "Ir", "Ir", "Ir", "Ir", "Ir", "Ir", "Ir", "Ir", "Ir", "Ir", "Ir", "Ir", "Ir", "Ir", "Ir", "Ir", "Ir", "Ir", "Ir", "Ir", "Ir", "Ir", "Ir", "Ir", "Ir", "Ir", "Ir", "Ir", "Ir", "Ir", "Ir", "Ir", "Ir", "Ir", "Ir", "Ir"], "positions_angstrom": [[0.23, 4.058, 5.5], [2.552, 3.244, 5.532], [-1.67, 5.214, 5.526], [2.354, 1.111, 5.811], [1.194, 8.275, 6.487], [0.144, 1.628, 5.527], [5.957, 1.136, 7.429], [1.504, 5.578, 7.096], [-0.82, 3.433, 7.473], [3.935, 4.529, 7.015], [1.456, 7.134, 7.601], [3.751, 1.999, 7.805], [1.385, 1.006, 8.055], [2.86, 7.541, 8.376], [0.318, 7.122, 8.813], [2.566, 1.809, 8.922], [0.106, 4.657, 9.191], [4.874, 5.478, 9.228], [2.184, 3.332, 9.354], [-1.948, 7.829, 9.542], [6.316, 0.836, 10.131], [2.873, 0.88, 10.206], [1.556, 7.848, 10.911], [-1.085, 3.371, 11.02], [1.389, 5.478, 11.103], [3.622, 4.504, 10.999], [6.129, 1.794, 11.424], [3.756, 7.014, 11.508], [-0.803, 7.628, 11.762], [4.873, 1.211, 12.289], [0.327, 1.808, 12.521], [-2.058, 7.032, 12.609], [0.464, 4.314, 12.975], [2.735, 3.414, 12.953], [5.169, 5.48, 13.068], [2.539, 1.03, 13.063], [1.171, 7.918, 13.822], [-2.297, 8.008, 13.865], [6.029, 1.097, 14.67], [1.788, 5.436, 14.766], [-0.757, 3.497, 14.875], [3.994, 4.234, 14.88], [1.5, 7.011, 15.106], [3.81, 1.768, 15.26], [1.333, 1.314, 15.323], [2.726, 7.698, 15.94], [0.293, 6.912, 16.218], [2.545, 1.766, 16.284], [0.309, 4.563, 16.903], [4.91, 5.347, 16.794], [2.495, 3.249, 16.919], [-1.927, 7.588, 16.255], [-0.917, 1.26, 17.259], [2.574, 0.59, 17.452], [1.921, 8.006, 18.397], [-0.975, 3.542, 18.656], [1.963, 5.716, 18.251], [3.775, 4.542, 18.801], [-0.672, 1.963, 18.694], [4.674, 7.985, 18.557], [-0.021, 8.733, 19.772], [5.431, 1.119, 19.718], [0.93, 1.772, 19.157], [1.667, 0.339, 18.889], [6.524, 6.264, 21.872], [4.011, 5.414, 21.821], [8.524, 4.535, 21.849], [4.51, 8.013, 21.869], [9.055, 7.132, 21.857], [5.051, 10.714, 21.859], [2.533, 9.829, 21.79], [7.029, 8.908, 21.832], [3.058, 12.472, 21.865], [7.557, 11.595, 21.864], [8.034, 5.993, 24.062], [5.515, 5.11, 24.069], [10.034, 4.228, 24.062], [6.04, 7.754, 24.041], [3.519, 6.873, 24.082], [6.567, 10.385, 24.03], [4.042, 9.512, 24.014], [8.562, 8.632, 24.008], [4.564, 12.154, 24.046], [2.049, 11.268, 24.032], [9.548, 5.698, 26.252], [7.03, 4.818, 26.252], [4.513, 3.937, 26.252], [7.551, 7.459, 26.252], [5.034, 6.579, 26.252], [8.071, 10.101, 26.252], [5.554, 9.221, 26.252], [3.037, 8.34, 26.252], [6.074, 11.862, 26.252], [3.557, 10.982, 26.252], [6.538, 6.285, 28.465], [4.021, 5.405, 28.465], [8.535, 4.524, 28.465], [4.541, 8.046, 28.465], [9.055, 7.166, 28.465], [5.062, 10.688, 28.465], [2.545, 9.808, 28.465], [7.059, 8.927, 28.465], [3.065, 12.45, 28.465], [7.579, 11.569, 28.465]]}, "run_times": ["search of a film's placings with PET-MAD (104 atoms): 84 s on 16 vCPUs (AMD EPYC).", "r²SCAN+rVV10 relaxation of a slab, 5 runs (40 to 104 atoms): 61 to 506 s each on 16 vCPUs (AMD EPYC, Intel Xeon).", "r²SCAN+rVV10 levels of a slab (104 atoms): 72 s on 16 vCPUs (AMD EPYC)."]}